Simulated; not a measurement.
{"material": "amorphous Sn₇₆Zn₁₄In₁₀ oxide", "family": "amorphous oxide semiconductors", "design": {"base": "Sn", "second": "In", "second_percent": 10, "third": "Zn", "third_percent": 14, "fourth": null, "fourth_percent": 0}, "nominal_atomic_percent": {"In": 3.56, "O": 64.41, "Sn": 27.05, "Zn": 4.98}, "method": "One cell of this glass, which learned potentials quenched from the melt and DFT then relaxed. One cell's values scatter about the glass's. Springs kept the hot anions from pairing. So fast a quench leaves more disorder than a real glass has, and the composition may really crystallise or unmix. VASP then calculated the cells in r²SCAN+rVV10 at one k-point, without spin. A cell counts as relaxed if no force is over 0.15 eV/Å. A learned potential proposes how the ions follow a strain or a field, and directions in which it slides are pinned. That can leave one cell's modulus a fifth too high. The moduli are Voigt's averages, an upper bound. Neighbours are counted within 1.32 times the cation's usual distance to its three nearest anions, and their means are over the cations. The mean bond length averages each kind of bond's median. The formation energy is from the elements' crystals and molecules, whose runs had their own cutoff and k-meshes, with no correction. The electrons' responses are plain r²SCAN's. ε∞ is from our DFT code, by perturbation theory on a 3×3×3 mesh, with the cells as VASP had relaxed them. The ions' part of κ is VASP's, with Born charges from a finite field at one k-point. The spectrum is VASP's, of independent electrons on a 3×3×3 mesh, with the empty bands raised by HSE06's shift. Tauc's line is fitted where α is 30,000 to 200,000 per cm, and no gap is given where it ends well below the cells' lowest transitions. The index is at 633 nm, from our DFT code's ε∞, with that spectrum's dispersion.", "check_against_measurements": {"summary": "Against measurements on dense films and bulk glasses of oxides and oxynitrides, this method's mean error, and its root-mean-square error in a change, were: density 1% low and 5% (45 cases); Young's modulus 18% low and 21% (29 cases); index 1% high and 3% (34 cases); dielectric constant κ 3% low and 37% (76 cases); Tauc gap 13% low and 23% (31 cases, and 1 with no value). Over amorphous materials of all sorts, they were 1% high and 2% for 50 bond lengths, and 1% high and 13% for 53 coordination numbers. No formation energy or thermal conductivity was compared. Those cases had ε∞ from VASP's finite field at one k-point, so the index and κ with our DFT code's ε∞ haven't been compared with measurements.", "properties": {"density": {"bar": "met", "least_change_taken_as_resolved": "12%"}, "Young's modulus": {"bar": "missed, with an error in a change of 21% (23% among films), against a bar of 11% and 64% for predicting no change", "least_change_taken_as_resolved": "26%"}, "refractive index": {"bar": "missed, with an error in a change of 4.1% among films, against a bar of 3.5% and 19% for predicting no change", "least_change_taken_as_resolved": "7%"}, "dielectric constant κ": {"bar": "missed, with an error in a change of 37% (45% among films), against a bar of 15% and 90% for predicting no change", "least_change_taken_as_resolved": "57%"}, "mean bond length": {"bar": "missed, with an error in a change of 2.7% among films, against a bar of 2% and 22% for predicting no change", "least_change_taken_as_resolved": "4%"}, "mean coordination number": {"bar": "missed, with an error in a change of 13% (15% among films), against a bar of 10% and 69% for predicting no change", "least_change_taken_as_resolved": "17%"}}}, "atoms_in_the_cell": {"In": 4, "O": 65, "Sn": 27, "Zn": 5}, "density_g_per_cm3": 6.7, "youngs_modulus_gpa": 143.532, "mean_coordination": 5.639, "mean_bond_length_angstrom": 2.071, "formation_energy_ev_per_atom": -1.759, "static_dielectric_constant": 15.19, "refractive_index": 2.179, "bulk_modulus_gpa": 134.264, "shear_modulus_gpa": 54.293, "electronic_dielectric_constant": 4.469, "hse06_gap_between_levels_at_gamma_ev": 2.129, "failures": [], "structure_from_the_learned_potential": {"cubic_cell_side_angstrom": 10.791, "positions_angstrom": {"In": [[1.647, 4.048, 6.732], [8.715, 9.813, 2.784], [7.395, 6.656, 8.443], [3.753, 0.652, 1.07]], "O": [[4.968, 8.43, 8.528], [3.889, 2.494, 2.027], [0.131, 7.66, 9.831], [0.065, 0.033, 9.552], [3.357, 5.192, 7.016], [5.689, 5.877, 0.577], [7.965, 8.415, 9.61], [8.586, 0.216, 0.664], [3.876, 1.561, 9.904], [5.168, 6.26, 5.41], [5.895, 0.301, 1.146], [10.719, 8.87, 1.676], [8.724, 1.683, 5.553], [1.353, 3.539, 2.058], [4.857, 3.355, 7.935], [10.465, 8.472, 7.32], [8.744, 5.147, 7.727], [7.04, 10.4, 5.823], [3.105, 10.13, 2.587], [2.267, 2.073, 7.372], [0.096, 6.145, 5.902], [0.739, 8.787, 4.403], [0.758, 4.99, 8.452], [2.853, 6.988, 8.795], [8.69, 5.38, 2.334], [8.283, 5.71, 10.196], [1.936, 4.869, 4.688], [1.158, 0.766, 1.412], [2.18, 7.647, 6.3], [5.575, 5.86, 7.954], [1.778, 2.103, 4.529], [2.743, 10.119, 10.522], [3.183, 7.639, 3.653], [8.699, 10.39, 7.912], [3.971, 3.217, 5.168], [6.627, 3.399, 5.176], [4.785, 8.789, 5.987], [7.176, 2.004, 7.599], [6.566, 3.389, 2.288], [5.072, 8.44, 0.566], [0.118, 5.123, 0.311], [9.43, 2.563, 9.34], [2.717, 7.332, 0.84], [10.454, 3.177, 6.584], [6.312, 2.742, 10.616], [10.31, 0.278, 3.52], [7.601, 0.854, 3.2], [4.006, 5.045, 2.54], [4.872, 0.723, 4.515], [9.367, 2.721, 1.31], [2.597, 10.455, 5.234], [3.564, 4.431, 10.6], [7.773, 8.414, 1.439], [4.731, 0.651, 7.309], [6.403, 6.354, 2.965], [8.458, 8.53, 4.39], [5.629, 8.613, 3.369], [1.174, 2.297, 10.017], [7.867, 5.728, 5.109], [9.904, 3.669, 4.097], [2.232, 9.914, 7.975], [0.553, 6.238, 2.694], [7.229, 8.033, 6.826], [0.019, 0.451, 6.386], [6.293, 10.644, 9.248]], "Sn": [[10.592, 1.801, 4.83], [1.109, 10.089, 2.762], [10.437, 1.359, 0.227], [5.975, 9.788, 7.385], [9.818, 4.573, 9.377], [2.834, 3.574, 3.443], [7.371, 1.782, 1.396], [6.797, 1.388, 4.992], [9.442, 4.831, 5.834], [9.803, 9.195, 9.116], [10.363, 4.369, 2.242], [7.529, 6.424, 1.172], [1.444, 6.821, 4.484], [6.76, 7.455, 4.757], [2.178, 0.791, 9.052], [5.028, 3.947, 1.063], [9.11, 1.538, 7.561], [6.753, 9.58, 0.107], [4.511, 7.021, 2.187], [5.239, 4.404, 6.283], [3.436, 1.391, 5.882], [5.637, 1.809, 8.883], [3.52, 8.398, 10.014], [0.711, 7.158, 0.898], [4.06, 7.17, 7.045], [4.127, 9.55, 4.227], [1.168, 9.537, 6.339]], "Zn": [[1.874, 3.779, 0.181], [4.027, 4.919, 8.897], [7.207, 4.586, 3.631], [8.768, 9.285, 6.179], [0.949, 6.889, 7.948]]}}, "structure_relaxed_by_dft": {"cubic_cell_side_angstrom": 10.763, "positions_angstrom": {"In": [[1.65, 4.018, 6.737], [8.711, 9.767, 2.784], [7.371, 6.634, 8.423], [3.748, 0.652, 1.065]], "O": [[4.967, 8.399, 8.517], [3.879, 2.485, 2.031], [0.115, 7.637, 9.808], [0.078, 0.027, 9.519], [3.341, 5.185, 6.985], [5.67, 5.854, 0.56], [7.934, 8.389, 9.58], [8.568, 0.211, 0.627], [3.872, 1.55, 9.875], [5.143, 6.255, 5.389], [5.885, 0.309, 1.146], [10.691, 8.853, 1.67], [8.695, 1.674, 5.534], [1.343, 3.52, 2.061], [4.817, 3.334, 7.898], [10.427, 8.46, 7.301], [8.728, 5.141, 7.711], [7.022, 10.368, 5.793], [3.106, 10.092, 2.568], [2.253, 2.048, 7.351], [0.056, 6.168, 5.874], [0.725, 8.769, 4.389], [0.757, 4.973, 8.433], [2.849, 6.96, 8.781], [8.666, 5.375, 2.332], [8.27, 5.697, 10.177], [1.901, 4.848, 4.687], [1.155, 0.765, 1.404], [2.165, 7.627, 6.288], [5.561, 5.834, 7.93], [1.773, 2.09, 4.514], [2.729, 10.083, 10.501], [3.173, 7.621, 3.655], [8.658, 10.371, 7.902], [3.967, 3.211, 5.149], [6.61, 3.381, 5.162], [4.749, 8.784, 5.987], [7.175, 2.041, 7.604], [6.548, 3.372, 2.292], [5.068, 8.418, 0.573], [0.116, 5.11, 0.312], [9.408, 2.551, 9.326], [2.707, 7.314, 0.843], [10.424, 3.165, 6.576], [6.303, 2.745, 10.587], [10.286, 0.283, 3.508], [7.6, 0.838, 3.171], [3.985, 5.038, 2.537], [4.861, 0.723, 4.484], [9.34, 2.716, 1.309], [2.582, 10.434, 5.209], [3.552, 4.413, 10.574], [7.774, 8.394, 1.428], [4.734, 0.652, 7.279], [6.381, 6.337, 2.953], [8.454, 8.482, 4.376], [5.632, 8.604, 3.368], [1.169, 2.297, 9.981], [7.822, 5.704, 5.117], [9.87, 3.663, 4.087], [2.245, 9.882, 7.948], [0.548, 6.224, 2.688], [7.208, 8.012, 6.806], [0.02, 0.452, 6.376], [6.268, 10.62, 9.226]], "Sn": [[10.562, 1.8, 4.816], [1.115, 10.068, 2.759], [10.41, 1.356, 0.219], [5.972, 9.758, 7.368], [9.793, 4.557, 9.357], [2.824, 3.569, 3.438], [7.365, 1.783, 1.382], [6.781, 1.376, 4.945], [9.413, 4.82, 5.82], [9.767, 9.176, 9.097], [10.334, 4.361, 2.239], [7.503, 6.411, 1.164], [1.43, 6.803, 4.477], [6.746, 7.437, 4.745], [2.173, 0.782, 9.032], [5.015, 3.935, 1.066], [9.089, 1.533, 7.541], [6.743, 9.565, 0.108], [4.492, 7.007, 2.187], [5.233, 4.398, 6.264], [3.436, 1.387, 5.865], [5.629, 1.813, 8.858], [3.521, 8.371, 9.992], [0.706, 7.14, 0.894], [4.044, 7.155, 7.026], [4.121, 9.53, 4.216], [1.164, 9.512, 6.322]], "Zn": [[1.865, 3.771, 0.188], [4.014, 4.909, 8.878], [7.199, 4.57, 3.623], [8.759, 9.247, 6.16], [0.944, 6.868, 7.927]]}}, "run_times": ["r²SCAN response to a field in our DFT code, 4 runs (99 to 101 atoms): 28 to 31 s each on one H100."]}